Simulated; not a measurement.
{"formula": "MgCdSeS", "space_group": "R3m", "property": "effective masses", "method": {"name": "r²SCAN+rVV10 without spin–orbit coupling or phonons, as the bare bands' conductivity masses, averaged over each edge's carriers at 300 K", "program": "The DFT code and BoltzTraP2 26.3.1", "known_error": "In our tests against HSE06 with spin–orbit coupling, r²SCAN's mean masses were 8% off for the electrons of 12 semiconductors and 13% off for the holes of nine, which were mostly too light."}, "notes": ["A carrier's mass is the harmonic mean over directions.", "The distance to the next band is the least at one k-point, among the states within 0.1 eV of the edge.", "Spin–orbit coupling splits a degenerate valence top, and can make the holes' density-of-states mass lighter.", "The remaining notes are on the crystal's structure and ground state.", "The gap in r²SCAN+rVV10 is typically 20 to 30% too narrow, by our tests."], "structure": {"cell": {"a": 4.15, "c": 20.441}, "sites": [["Mg", "3a", 0, 0, 0], ["Cd", "3a", 0, 0, 0.4907], ["Se", "3a", 0, 0, 0.8745], ["S", "3a", 0, 0, 0.3667]], "relaxed_in": "r²SCAN+rVV10", "starting_structure": "a calculated one from the Alexandria database"}, "values": {"electron_mass_mₑ": 0.19, "electron_masses_by_direction_mₑ": {"in the ab plane": 0.18, "along c": 0.2}, "electron_density_of_states_mass_mₑ": 0.18, "effective_density_of_conduction_states_at_300_K_per_cm3": 1.9e+18, "conduction_bottom_at": "Γ", "distance_to_the_next_conduction_band_eV": 1.91, "hole_mass_mₑ": 0.85, "hole_masses_by_direction_mₑ": {"in the ab plane": 0.58, "along c": 8.1}, "hole_density_of_states_mass_mₑ": 2.2, "effective_density_of_valence_states_at_300_K_per_cm3": 8e+19, "valence_top_at": "Γ", "distance_to_the_next_valence_band_eV": 0.0}, "ground_state": {"method": "r²SCAN+rVV10", "program": "dft", "energy_above_hull_meV_per_atom": 68, "magnetic_order": "none"}, "notes_on_the_results": {"notes": ["Two bands meet at the valence top."]}, "run_times": {"this_property": ["r²SCAN+rVV10 single point with band energies, 6 runs (4 atoms, 108 k-points): from 5 s (bands at 106 k-points) to 11 s (bands at 320 k-points) on 4 vCPUs (AMD EPYC), summing to 52 s.", "BoltzTraP2, band interpolation and Boltzmann transport (4 atoms, 3 bands, 555 irreducible k-points): 31 s on 4 vCPUs (AMD EPYC).", "Together these used 5.5 vCPU-minutes."]}}